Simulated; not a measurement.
{"formula": "NiF2", "space_group": "P4_2/mnm", "property": "band gap and magnetic moments under pressure", "method": {"name": "r²SCAN+U (U = 2.4 eV on Ni), from cells of slightly less and more volume with the shape and atoms relaxed, at 0 K", "program": "dft", "known_error": "In our tests of r²SCAN on nine mostly stiff crystals without moments, the gap's dE/d ln V was on average 1.0 eV from the measured one and its dE/dP 7 meV per GPa, though a soft crystal's error per GPa can be many times that, and those tests say nothing of a magnet's slopes."}, "notes": ["The remaining notes are on the crystal's structure and ground state.", "In our tests on five chlorides and bromides, the gap in r²SCAN with a U was up to 1.5 eV too narrow. We have tested no fluoride, whose gap may be several eV too narrow.", "r²SCAN+U can choose the wrong magnetic order, or give one to a crystal that really has none."], "caution": "Some of these results are doubtful; see the notes after them.", "values": {"gap_slope_with_pressure_meV_per_GPa": 3.8, "gap_slope_with_log_volume_eV": -0.47, "least_direct_gap_slope_with_log_volume_eV": -0.46, "log_moment_slope_with_log_volume": 0.05, "hydrostatic_bulk_modulus_GPa": 124}, "measured": ["The measured bulk modulus is 119.7 GPa, at room temperature, from the elastic constants (assessed by Jones, thesis, 1976).", "Crystals usually soften as they warm, so a modulus that is measured at room temperature tends to lie below the true one at 0 K.", "Measured: bulk modulus 119 GPa."], "structure": {"cell": {"a": 4.66, "c": 3.084}, "sites": [["Ni", "2a", 0, 0, 0], ["F", "4f", 0.3035, 0.3035, 0]], "relaxed_in": "r²SCAN+U (U = 2.4 eV on Ni)", "starting_structure": "a measured one from the Crystallography Open Database"}, "ground_state": {"method": "r²SCAN+U", "program": "dft", "energy_above_hull_meV_per_atom": 0, "band_gap_eV": 4.77, "magnetic_order": "antiferromagnetic"}, "notes_on_the_results": {"notes": ["With 2% less and more volume (steps of 0.02 in ln V), and the shape and atoms relaxed, in the same magnetic order, the pressure changes by +2.59 and −2.36 GPa, which is a bulk modulus of 124 GPa. Each 1% of volume changes a by 0.39% and c by 0.23%.", "The r²SCAN+U gap changes by +9 meV when squeezed and by −10 meV when stretched, so dE/d ln V is −0.47 eV and dE/dP is 3.8 meV per GPa.", "The gap stays direct, so the least direct gap has nearly the same slope.", "The integral of the spin density's size, which is 0.65 μB per atom, changes by −0.10% when squeezed and by +0.09% when stretched, so d ln m/d ln V is 0.05.", "A slope of under 1 eV in the volume is within the method's error, so even its sign is unsure."]}, "run_times": {"this_property": ["r²SCAN+U relaxation in a fixed cell, 5 runs (6 atoms, 512 k-points, spin-polarised): from 11 s (3 steps) to 27 s (1 step) on 16 vCPUs, summing to 95 s.", "r²SCAN+U single point with band energies, 3 runs (6 atoms, 512 k-points, spin-polarised): from 21 s (bands at 85 k-points) to 40 s (bands at 80 k-points) on 4 vCPUs, summing to 1.7 min.", "Together these used 32 vCPU-minutes."]}}